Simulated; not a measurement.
{"formula": "CeZn5", "space_group": "P6/mmm", "property": "orbital make-up of the electronic states", "method": {"name": "r²SCAN, with Löwdin's projections of the states", "program": "our DFT code", "known_error": "In our tests on 61 crystals, our DFT code and VASP agreed within 0.05 eV on a centre and 1 point on a share nine times in ten, but another choice of orbitals often changes a share by 10 to 60% of itself, and typically moves a centre by 0.1 eV, or by 0.3 for an early metal's d and 0.7 for a metal's p."}, "notes": ["Our DFT code projects the states on free atoms' orbitals, made orthogonal by Löwdin's method, and our own script averages over energy, so counts and shares are approximate.", "A shell's centre is the mean energy of the middle 80% of its filled states, over all its element's atoms, and its marks are the means around their 10% and 90% points. Its count includes its share of the bonds, so a formally empty shell has one too.", "In our tests against measurement (in arXiv:1505.05245 and arXiv:2007.11150), r²SCAN put the d states of Zn and Cd 1.6 to 3.2 eV too high.", "Energies are from the Fermi level, and states are counted down to −12 eV, or −17 for Ce 5d and Zn 3d. A shell may have gaps between its marks, so its centre is a mean and needn't be a level. Weight in a distant band can pull a mark far out, and the centre too.", "Densities of states are of both spins, and are converged to about 5%, except beside narrow peaks and in dips. Those at the Fermi level are averaged over about 0.1 eV, so beside a steep edge they take in its tail.", "The d shell of Ce is wide enough to take in part of the neighbours' states, so its weight in the filled states and at the Fermi level can be too high.", "These states are calculated without spin–orbit coupling, which would split Ce 4f.", "The remaining notes are on the crystal's structure and ground state.", "r²SCAN leaves the 4f electron of trivalent Ce at the Fermi level, which can make an insulator a metal. A partly filled 4f shell has several states in r²SCAN, and a calculation can end in one that is up to 0.1 eV per atom above the lowest.", "r²SCAN can give a metal moments that are too large, or that the real one lacks, and can choose the wrong order."], "caution": "Some of these results are doubtful; see the notes after them.", "structure": {"cell": {"a": 5.363, "c": 4.201}, "sites": [["Ce", "1a", 0, 0, 0], ["Zn", "2c", "1/3", "2/3", 0], ["Zn", "3g", 0.5, 0, 0.5]], "relaxed_in": "r²SCAN", "starting_structure": "a measured one from the Crystallography Open Database"}, "values": {"filled_shells": {"Ce 5d": {"electrons_per_atom": 3.2, "centre_eV": -2.21, "lower_mark_eV": -6.8, "upper_mark_eV": -0.4}, "Ce 4f": {"electrons_per_atom": 1.2, "centre_eV": -0.37, "lower_mark_eV": -1.3, "upper_mark_eV": -0.1}, "Zn 3d": {"electrons_per_atom": 10.0, "centre_eV": -7.64, "lower_mark_eV": -8.3, "upper_mark_eV": -7.1}}, "states_at_the_fermi_level_per_eV_per_atom": 0.4, "mean_states_per_eV_per_atom_in_ranges_from_the_fermi_level": {"−1.5 to 0 eV": 0.52, "−0.3 to 0 eV": 0.6, "0 to 0.3 eV": 0.42, "0 to 1.5 eV": 1.04}, "shares_at_the_fermi_level_percent": {"Ce 5d": 32, "Ce 4f": 26, "Zn 3d": 1, "the rest": 40}, "states_at_the_fermi_level_per_eV_per_atom_of_its_element": {"Ce 5d": 0.77, "Ce 4f": 0.64, "Zn 3d": 0.007}}, "ground_state": {"method": "r²SCAN", "program": "our DFT code", "energy_above_hull_meV_per_atom": 0, "magnetic_order": "antiferromagnetic", "kind_of_order_is_decided_in_this_method": false}, "notes_on_the_results": {"notes": ["Within 1.5 eV of the Fermi level the density of states, per eV and atom and averaged over about 0.1 eV, is highest (2.86) at the upper end of that range. Within 1.5 eV of the Fermi level it is lowest (0.32) at the lower end of that range.", "The rest of the states lies in shells that aren't named, such as most elements' outer s, or in no orbital, as between the atoms. At the Fermi level it is so large that the named shells are a poor description. Most metals' empty p shells aren't projected on, so their neighbours' counts and shares take in part of that weight.", "The remaining notes are on the crystal's structure and ground state.", "Learned potentials relaxed some other structures of this formula and put them higher, and DFT didn't calculate them, so one may still be lower.", "The magnetic order is undecided, since the states that were compared may fill their orbitals differently."]}, "run_times": {"this_property": ["Our DFT code, r²SCAN single point with density of states (12 atoms, 252 k-points, 1,344-point k-mesh for the density of states, spin-polarised): 52 s on 16 vCPUs (AMD EPYC)."]}}